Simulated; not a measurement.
{"formula": "BaAu4In4", "space_group": "P4_2/nmc", "property": "optical response and colour of a metal", "method": {"name": "r²SCAN", "program": "dft", "known_error": "In our tests on 21 metals, its reflectance near 633 nm missed the measured one by 4 percentage points in the median, but by 19 to 28 in copper, TiN and AuAl₂, and in an earlier test by 38 in VN."}, "notes": ["The spectrum is that of independent particles, without local fields or spin–orbit coupling. The free electrons' damping isn't calculated, but taken as 0.1 eV. The transitions between bands are smeared by 0.1 eV, and their lifetimes, which would smooth peaks and dips, are left out.", "A reflectance is a flat surface's at normal incidence, and the colour is that of its mirror reflection in daylight. They and ε are means over polarisations. The film is free-standing and has that mean ε, and the sunlight is AM1.5G. The sphere is far smaller than the wavelength, and a value for a range is a mean over photon energy.", "r²SCAN puts the filled d bands of Au too high, so any transitions from them begin too low, in a true metal by some tenths of an eV.", "The lowest plasmon is taken as the first energy at which ε₁ rises through zero with an ε₂ under 2, or under 5 if that zero is sharp. The strongest peak of energy loss can lie far higher. Over 8 eV ε₁ often grazes zero, so the plasmon can be many eV wide, and another zero could have counted. Its energy hasn't been tested against measurement."], "structure": {"origin_choice": 2, "cell": {"a": 6.905, "c": 9.294}, "sites": [["Ba", "2a", 0.75, 0.25, 0.75], ["Au", "8g", 0.25, 0.0484, 0.5796], ["In", "8g", 0.25, 0.0111, 0.877]], "relaxed_in": "r²SCAN", "starting_structure": "a calculated one from the Alexandria database"}, "values": {"unscreened_plasma_energy_of_free_electrons_eV": 4.77, "least_unscreened_plasma_energy_over_polarisations_eV": 4.24, "polarisation_of_plasmon_and_onset": "across c", "lowest_plasmon_eV": 9.81, "interband_onset_eV": null, "reflectance_percent": {"450 nm": 63, "550 nm": 66, "633 nm": 65, "650 nm": 65}, "permittivity_at_633_nm": {"ε1": -9.7, "ε2": 19}, "interband_ε2": {"0.5 eV": 109, "0.75 eV": 66, "1 eV": 36, "1.25 eV": 25, "1.5 eV": 20, "2 eV": 19, "3 eV": 9.5, "5 eV": 3.8}, "plasmonic_quality_−ε1/ε2_at_633_nm": 0.51, "colour_CIELAB": {"L*": 85, "a*": -2, "b*": 1, "C*": 2}, "sunlight_absorbed_by_an_opaque_piece_percent": 29, "daylight_through_a_10_nm_film_percent": 23, "width_of_hyperbolic_range_eV": 0.0, "absorption_of_a_small_sphere_in_water_um2_per_um3": {"400 to 700 nm": 17, "700 to 1350 nm": 4.2}, "mean_interband_ε2_from_800_to_2500_nm": 46}, "ground_state": {"method": "r²SCAN", "program": "dft", "energy_above_hull_meV_per_atom": 17, "magnetic_order": "none"}, "notes_on_the_results": {"notes": ["The free electrons' plasma energy is 4.77 eV (5.0 across c and 4.2 along c). The plasmon is given for light polarised across c, where the crystal conducts best. With the transitions between bands, the lowest plasmon lies at 9.81 eV, where that polarisation's ε₁ rises through zero and ε₂, with the free electrons' part, is 1.4.", "For light polarised across c, the ε₂ of the transitions between bands is already over 1 at 0.3 eV, the lowest energy that is looked at, so no onset is given. A clear window, in which it stays under 1 just above the plasmon, is looked for only where the plasmon lies under 5 eV.", "At 633 nm, depending on the polarisation, it reflects 66% across c and 62% along c, a contrast of 4 points.", "The absorption of a small sphere of it in water has no strong, clear peak between 0.5 and 5 eV, but rises to 127 μm² per μm³ by 5 eV. The sphere's plasmon needs ε₁ near −3.5 and a small ε₂."]}, "run_times": {"this_property": ["r²SCAN single point with independent-particle optics (18 atoms, 150 k-points, 75-point k-mesh for the optics, 275 bands, k·p interpolation between the k-points): 2.7 min on 4 vCPUs (AMD EPYC)."]}}